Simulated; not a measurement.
{"formula": "YCoO3", "space_group": "Pnma", "property": "orbital make-up of the electronic states", "method": {"name": "r²SCAN+U (U = 2.3 eV on Co), with Löwdin's projections of the states", "program": "our DFT code", "known_error": "In our tests on eleven compounds of Cr to Ni, VASP's U, which acts on other orbitals than our DFT code's, gave the d states 1 to 9 points more of the valence edge, in one made the lowest empty state another band's, and moved the d states' centre up by up to 0.4 eV and the anion's p down by up to 0.6 in the five where those were compared, while another choice of orbitals often changes a share by 10 to 60% of itself."}, "notes": ["Our DFT code projects the states on free atoms' orbitals, made orthogonal by Löwdin's method, and our own script averages over energy, so counts and shares are approximate.", "A shell's centre is the mean energy of the middle 80% of its filled states, over all its element's atoms, and its marks are the means around their 10% and 90% points. Its count includes its share of the bonds, so a formally empty shell has one too.", "What a shell has below the lowest energy that is counted, as in the 2s bands of N, O and F, is left out, so its count can be short.", "Energies are from the valence-band top, and states are counted down to −12 eV. A shell may have gaps between its marks, so its centre is a mean and needn't be a level. Weight in a distant band can pull a mark far out, and the centre too.", "The U lowers the filled states of the shell that it acts on and raises the empty ones, so these figures depend on its size.", "The shares of the highest filled and the lowest empty state are means over any states that are degenerate with them. Those within 0.3 eV can differ, since a flatter band nearby can outweigh that state.", "The rest of the states lies in shells that aren't named, such as most elements' outer s, or in no orbital, as between the atoms. Most metals' empty p shells aren't projected on, so their neighbours' counts and shares take in part of that weight.", "The d shell of Y is wide enough to take in part of the neighbours' states, so its weight in the filled states can be too high.", "The remaining notes are on the crystal's structure and ground state.", "In a compound of low-spin Fe, Co or Ni without moments, the gap in r²SCAN+U can be too wide as well as too narrow."], "values": {"filled_shells": {"Y 4d": {"electrons_per_atom": 1.2, "centre_eV": -3.06, "lower_mark_eV": -5.2, "upper_mark_eV": -0.7}, "Co 3d": {"electrons_per_atom": 7.1, "centre_eV": -2.17, "lower_mark_eV": -4.6, "upper_mark_eV": -0.2}, "O 2p": {"electrons_per_atom": 5.0, "centre_eV": -2.59, "lower_mark_eV": -4.9, "upper_mark_eV": -0.4}}, "shares_within_0.3_eV_of_the_valence_band_top_percent": {"O 2p": 53, "Co 3d": 43, "Y 4d": 2, "the rest": 2}, "shares_within_0.3_eV_of_the_conduction_band_bottom_percent": {"Co 3d": 79, "O 2p": 14, "Y 4d": 1, "the rest": 6}, "shares_of_the_highest_filled_state_percent": {"O 2p": 51, "Co 3d": 45, "Y 4d": 2, "the rest": 1}, "shares_of_the_lowest_empty_state_percent": {"Co 3d": 83, "O 2p": 9, "Y 4d": 2, "the rest": 5}}, "structure": {"cell": {"a": 5.403, "b": 7.371, "c": 5.146}, "sites": [["Y", "4c", 0.0676, 0.25, 0.4826], ["Co", "4a", 0, 0, 0], ["O", "4c", 0.4738, 0.25, 0.5961], ["O", "8d", 0.2005, 0.5488, 0.6957]], "relaxed_in": "r²SCAN+U (U = 2.3 eV on Co)", "starting_structure": "a calculated one from the Materials Project"}, "ground_state": {"method": "r²SCAN+U", "program": "our DFT code", "energy_above_hull_meV_per_atom": 8, "magnetic_order": "none"}, "run_times": {"this_property": ["Our DFT code, r²SCAN+U single point with density of states (20 atoms, 100 k-points, 880-point k-mesh for the density of states): 25 s on 16 vCPUs (AMD EPYC)."]}}